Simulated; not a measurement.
{"formula": "Ra3Fe2O6", "space_group": "I4/mmm", "property": "electric field gradients and quadrupole couplings", "method": {"name": "r²SCAN+U (U = 2.5 eV on Fe)", "program": "dft", "known_error": "In our tests on 74 crystals, none a known magnet or with a U, 83 quadrupole couplings lay typically 10% from the measured ones, but small ones can be far off, and in four salts with nearly degenerate d orbitals Fe's Mössbauer splittings were mostly 1.6 to 3 times too large."}, "notes": ["The gradients are for atoms at rest. Vzz is the tensor's principal value of largest size. A coupling is the size of eQVzz/h, for the isotope's tabulated quadrupole moment Q (Stone, IAEA, INDC(NDS)-0833, 2021). A site's number counts its element's sites in the structure's order.", "We haven't compared a gradient at Ra1 and Ra2 with measurement, so the known error doesn't cover it.", "The gradients are those of the magnetic state, whose order, uneven filling of the orbitals or slight distortion can give a site a gradient or an asymmetry that the structure's symmetry forbids. Where it makes a site's atoms differ, the largest is given. An NQR line leaves out the hyperfine field of that order, which would split it.", "The values leave out spin–orbit coupling.", "The remaining notes are on the crystal's structure and ground state.", "Nearly all the compounds of Ra from which the hull is built are copies of like elements' compounds, so a missing competing phase is likelier than usual.", "In our tests on oxides, the gap in r²SCAN with a U missed measured ones by 0.5 eV on average, and was about as often too wide as too narrow.", "r²SCAN+U can choose the wrong magnetic order, or give one to a crystal that really has none."], "structure": {"cell": {"a": 4.061, "c": 22.281}, "sites": [["Ra", "2a", 0, 0, 0], ["Ra", "4e", 0, 0, 0.1809], ["Fe", "4e", 0, 0, 0.3962], ["O", "4e", 0, 0, 0.3116], ["O", "8g", 0, 0.5, 0.0881]], "relaxed_in": "r²SCAN+U (U = 2.5 eV on Fe)", "starting_structure": "a guess, made by putting other elements into another crystal's structure, with its cell estimated from like compounds, by learned potentials and a fit to DFT's volumes"}, "values": {"sites": {"Ra1": {"Vzz_1e21_V_per_m2": -54.7, "asymmetry": 0.0}, "Ra2": {"Vzz_1e21_V_per_m2": 0.79, "asymmetry": 0.02}, "Fe": {"Vzz_1e21_V_per_m2": 1.31, "asymmetry": 0.01}, "O1": {"Vzz_1e21_V_per_m2": 3.62, "asymmetry": 0.0, "Vzz_axis": "along c (towards a neighbouring Fe)", "isotope": "17O", "quadrupole_coupling_size_MHz": 2.24, "highest_NQR_line_MHz": 0.671}, "O2": {"Vzz_1e21_V_per_m2": 7.13, "asymmetry": 0.77, "Vzz_axis": "at right angles to c (towards a neighbouring Fe)", "isotope": "17O", "quadrupole_coupling_size_MHz": 4.41, "highest_NQR_line_MHz": 1.21}}}, "ground_state": {"method": "r²SCAN+U", "program": "dft", "energy_above_hull_meV_per_atom": 0, "magnetic_order": "antiferromagnetic"}, "notes_on_the_results": {"notes": ["By Löwdin's projections, O1's p orbital along the axis of Vzz holds 1.63 electrons, and the two across it 1.70 each on average; O2's p orbital along the axis of Vzz holds 1.62 electrons, and the two across it 1.73 each on average. These counts move charge from anions to cations, so they compare only between sites with like neighbours, and to about 0.03 electron. In our tests an imbalance of under 0.2 electron followed the gradient poorly."]}, "run_times": {"this_property": ["r²SCAN+U single point with electric field gradients (22 atoms, 100 k-points, spin-polarised): 17 s on 16 vCPUs (Intel Xeon).", "r²SCAN+U single point (22 atoms, 100 k-points, spin-polarised): 38 s on 16 vCPUs (Intel Xeon).", "Together these used 15 vCPU-minutes."]}}